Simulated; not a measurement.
{"step": "Si2Cl6* → SiCl2SiCl3* + Cl*", "covered_by": "F*, 8 in the cell, or 5.1 a nm²", "face": "IrSi(011)", "about": "Part of a network of reactions for the thermal atomic layer deposition of IrSi on itself. The slab was cut from the crystal at rev-vdW-DF2's lattice (a = 5.556, b = 3.295, c = 6.265 Å), and is 7.4 Å thick, with its lowest 50% of atoms held and Si outermost. In rev-vdW-DF2 it had the lowest surface energy, by only 1 to 3%, of 38 endings of 9 low-index faces that aren't polar, each in its smallest cell, at chemical potentials midway between those of the film's equilibria with its two neighbouring solids. In rev-vdW-DF2's tests of this slab with Cl, CO and an adatom, a finer k-mesh than the energies' moved an energy of adsorption by up to 0.03 eV (1.6%), and more held layers by 0.07 eV (4.1%), where the percentages are of those energies' mean size.", "method": "Plane-wave PAW DFT in our DFT code. rev-vdW-DF2 made the structures and vibrations, from starts that learned potentials proposed, and r²SCAN+rVV10, optB88-vdW and RPBE are single points on those structures. optB88-vdW is close kin to rev-vdW-DF2, so their agreement shows little. RPBE has no dispersion, so it binds large fragments too weakly, to the slab and to each other. A star marks what is adsorbed. Energies are electronic, with no zero-point energy unless they say so. PET-MAD ran with D3 dispersion. The slab is Ir48Si48, with its lowest 48 atoms held, in a cell of 1.57 nm² by 27.5 Å, with a dipole correction. Its k-mesh is 2×2 shifted for structures and 2×2 shifted for energies, which are extrapolated from a Gaussian smearing of 0.2 eV. Each energy had a search for lower electronic states. rev-vdW-DF2's also tested for a magnet, and the other methods have spin only where it found one. In a bond or a structure the slab's atoms are marked (s) and the layer's (l), and z is from the slab's highest atom under the layer alone. Atoms count as bonded within 1.22 times the sum of their covalent radii plus 0.1 Å, and hollows of different stacking aren't told apart. Wavenumbers are with the slab held still, so by the reduced mass the stretch of a bond to one of its atoms is too low, by up to about half where that atom is much the lighter. The layer is held still too, so the stretch of a heavy atom's bond to one of its light atoms can be several times too low. The layer's copies are spectators, and whatever the equation names is added to them. Every structure has that same count, which stay whole on the slab but are arranged anew, and its energy is taken against the layer alone, as its own search arranged it, which needn't be the lowest way. What is added can squeeze the spectators into the rest of a small cell, which can cost more than on a wide face at this coverage. Only a metal atom that is added, bare or in a complex, may bond to spectators, and not if one of its ligands is their like. Any other bond to one counts as another species, and so as another step. Whether such a layer would form, or last at a process's temperature, isn't tested here. Each reactant and product is at its lowest found, in a cell of its own with the whole layer. But Si2Cl6* was sought by landing the free molecule, so a lower form may lie behind a barrier. A path may pass through such a form, and the values still count from the given one.", "the_layer_alone_in_rev-vdW-DF2": {"copies_by_their_bonds": {"F to 1 Si": 8}}, "search": "The learned potential PET-MAD began 18 scans and 40 guesses with the bonds half made, tried tops in 80 further arrangements of the spectators, and refined the lowest. DFT tried 1 of its lowest paths, and a lower one may exist. Moves between sites, of the spectators too, are taken to be faster than the step.", "known_errors": ["Against 15 barriers of small molecules on Ru, Rh, Ir and NiAl, derived from measurements (three are those of functionals that match molecular beams, one of them RPBE), the mean absolute error was 0.41 eV (46% of the mean size) in rev-vdW-DF2, 0.50 (55%) in r²SCAN+rVV10, 0.35 (39%) in optB88-vdW and 0.16 (18%) in RPBE. On average rev-vdW-DF2 put the 7 from the gas 0.56 eV (77%) too low, the 5 splittings on the surface 0.29 eV (31%) too low and the 3 recombinations 0.28 eV (22%) too high. In rev-vdW-DF2, 29 differences between them of over 0.2 eV (0.87 on average) were 58% off, and 86% had the right sign. So rev-vdW-DF2 missed our pass mark (0.2 eV and 25%, with differences under 50% off and 85% right in sign). RPBE met it. Trends between faces are barely tested. No measured case had a halogen, a precursor or a large ligand, or was on Mo or a silicide.", "That check is of clean faces. Among spectators only two values were checked, water's binding among O on Ru and CO's barrier to burning among O on Rh (with 0.44 of a layer, against the measured 0.5), and the mean absolute error was 0.18 eV (20% of the mean size) in rev-vdW-DF2, 0.33 (37%) in r²SCAN+rVV10, 0.18 (21%) in optB88-vdW and 0.27 (30%) in RPBE. These are too few for a pass.", "A lower arrangement may exist. A fragment that is no step's reactant has seldom had such a start.", "Of 161 random states and tops on covered faces, a search twice as long from another seed found one lower by over 0.1 eV for 29 (18%), by 1.12 eV at most, and only a higher one for 25. It found one for 1 of the 2 that had none.", "In 14 random cases with no spin in the narrower cells, VASP's r²SCAN+rVV10 gave the saddles' heights over their two ends within 0.008 eV of this program's on average (1.0% of their mean size), and 0.04 eV at worst."], "outcome": "The top is a saddle that was converged on DFT's forces, with a negative curvature along its mode. DFT relaxations from its two sides gave the structures before and after it. Those could stop at 0.05 eV/Å, so either may be a shelf and no true minimum.", "top_above_the_reactants_eV": {"covered": {"rev-vdW-DF2": 1.4, "r²SCAN+rVV10": 1.48, "optB88-vdW": 1.48, "RPBE": 2.38, "range": "0.98 eV, 58% of their mean size (0.08 eV without RPBE)"}, "clean": {"rev-vdW-DF2": 0.68, "r²SCAN+rVV10": 0.74, "optB88-vdW": 0.72, "RPBE": 1.11}}, "top_above_the_free_molecule_eV": {"covered": {"rev-vdW-DF2": 0.86, "r²SCAN+rVV10": 0.8, "optB88-vdW": 0.72, "RPBE": 3.05, "range": "2.33 eV, 172% of their mean size (0.14 eV without RPBE)", "signs": "agree"}, "clean": {"rev-vdW-DF2": 0.12, "r²SCAN+rVV10": 0.08, "optB88-vdW": 0.0, "RPBE": 1.51}}, "rise_of_the_top_from_the_clean_face_eV": {"rev-vdW-DF2": 0.74, "r²SCAN+rVV10": 0.72, "optB88-vdW": 0.72, "RPBE": 1.55, "range": "0.83 eV, 89% of their mean size (0.02 eV without RPBE)", "signs": "agree"}, "rates": {"about": "By transition-state theory, at kT/h over the highest in free energy of the top and the two sides, with no tunnelling, diffusion or count of equivalent paths. Where two fragments meet, a constant is per site, and is to be multiplied by both coverages. The adsorbate's atoms vibrate harmonically on a rigid slab, with imaginary modes and those under 50 cm⁻¹ raised to that, which understates the entropy of what is loosely bound. They leave out the layer's own vibrations and the entropy of its arrangements. The products apart have no energy here, so no rise to them is counted.", "°C": [200, 300, 400], "forward": {"rev-vdW-DF2_zero_point_change_to_the_top_eV": -0.03, "rev-vdW-DF2_prefactor_over_the_top_at_300_°C_per_s": "2.9e+11", "log10_rate_constant_per_s": {"rev-vdW-DF2": [-3.1, -0.6, 1.2], "r²SCAN+rVV10": [-4.0, -1.3, 0.6], "optB88-vdW": [-4.1, -1.3, 0.6], "RPBE": [-13.6, -9.2, -6.1], "range": [10.5, 8.6, 7.3], "range_without_RPBE": [1.0, 0.7, 0.6]}}, "from_the_gas": {"about": "Of an ideal gas that is trapped at every collision, and then either leaves or takes this step, on 15 sites a nm². It assumes a free way to where the path begins, which may be a ready hole in the layer, so the real chance may be orders of magnitude lower.", "collisions_per_site_and_s_at_10_Pa": [4900.0, 4500.0, 4100.0], "log10_chance_per_collision_if_the_way_in_is_free": {"rev-vdW-DF2": [-15.4, -13.7, -12.4], "r²SCAN+rVV10": [-14.9, -13.2, -12.0], "optB88-vdW": [-14.0, -12.5, -11.4], "RPBE": [-38.8, -33.0, -28.8], "range": [24.8, 20.5, 17.4], "range_without_RPBE": [1.4, 1.2, 1.0]}}}, "in_rev-vdW-DF2": {"apart": {"Si2Cl6*": "no bond to the slab", "Cl*": "Cl to 2 Ir"}, "along_the_path": {"before": {"eV_against_the_top_on_the_structures_mesh": -1.32, "parting_Si2–Cl3_Å": 2.05, "bonded": "it lies clear of the slab"}, "top": {"eV_against_the_top_on_the_structures_mesh": 0.0, "parting_Si2–Cl3_Å": 2.43, "bonded": "Si to 1 Ir; Cl to 1 Ir (×2)"}, "after": {"eV_against_the_top_on_the_structures_mesh": -0.9, "parting_Si2–Cl3_Å": 4.18, "bonded": "Si to 1 Ir; Cl to 2 Ir"}}, "at_the_top": {"bonds_to_the_slab_Å": {"Si2–Ir(s)": [2.66], "Cl3–Ir(s)": [2.43], "Cl4–Ir(s)": [2.56]}, "own_bonds_Å": {"Cl1–Si2": 2.14, "Si2–Cl3": 2.43, "Si2–Cl4": 2.23, "Si2–Si5": 2.46, "Si5–Cl6": 2.05, "Si5–Cl7": 2.07, "Si5–Cl8": 2.04}, "bader_charge_e": 0.04, "bader_charges_e": {"Cl1": -0.64, "Si2": 1.5, "Cl3": -0.41, "Cl4": -0.53, "Si5": 2.19, "Cl6": -0.69, "Cl7": -0.69, "Cl8": -0.69}, "work_function_eV": {"the_layer_alone": 6.68, "with_it": 6.5}, "wavenumbers_cm-1": "29 41 48 72 78 87 104 109 116 128 142 152 169 184 184 217 238 275 303 351 414 476 542 567", "to_the_nearest_spectators_Å": ["Si5–F(l) 2.83", "Si5–F(l) 2.88", "Cl3–F(l) 2.96"], "structure_Å": "Cl1 0.00 0.00 3.66; Si2 1.24 0.01 1.92; Cl3 -0.17 -1.91 1.42; Cl4 0.73 2.17 1.66; Si5 3.15 -0.42 3.41; Cl6 3.26 1.26 4.57; Cl7 5.04 -0.79 2.64; Cl8 2.67 -2.02 4.59; Ir(s) 1.88 -0.01 -0.66; Ir(s) 0.32 -2.49 -0.89; Ir(s) -0.13 2.05 -0.76; F(l) 2.87 -2.55 1.56; F(l) 3.82 1.67 1.54; F(l) 0.03 -4.86 1.60"}}, "notes": ["The two faces' tops are bound in unlike ways, so their difference includes a change of path.", "In RPBE the reactant lies above the free molecule at this structure, so barriers and rates from that state mean little there."], "doubts": ["Some of these results are doubtful; see the notes after them."], "notes_on_the_results": {"doubts": ["On a rigid slab the saddle has no imaginary mode, so its lowest one is left out of the rates."]}, "run_times": ["a search for a fragment's layers with the learned potential PET-MAD (120 atoms): 2,787 s on 16 vCPUs (AMD EPYC).", "anneals by molecular dynamics, and relaxations with a learned potential, and not DFT (104 atoms): 129 s on one shared H100.", "relaxations with a learned potential, and not DFT (104 atoms): 2 s on one shared H100.", "rev-vdW-DF2 relaxation of a slab in our DFT code, 2 runs (104 atoms): 118 to 192 s each on 16 vCPUs (AMD EPYC, Intel Xeon).", "rev-vdW-DF2 single point on a slab in our DFT code, with a search for lower electronic states, 4 runs (104 to 112 atoms): 58 to 910 s each on 16 vCPUs (AMD EPYC, Intel Xeon).", "a search for a fragment's poses with the learned potential PET-MAD (104 atoms): 406 s on 16 vCPUs (AMD EPYC).", "a search for a step's saddles with the learned potential PET-MAD, 2 runs (104 to 112 atoms): 1,311 to 1,623 s each on 16 vCPUs (AMD EPYC).", "a search for a fragment's poses among spectators with the learned potential PET-MAD (112 atoms): 390 s on 16 vCPUs (Intel Xeon).", "rev-vdW-DF2 search for a saddle and its ends in our DFT code, with the learned potential PET-MAD choosing the steps (112 atoms): 1,998 s on 16 vCPUs (Intel Xeon).", "r²SCAN+rVV10 single point on a slab in our DFT code, with a search for lower electronic states, 2 runs (104 to 112 atoms): 242 to 260 s each on 16 vCPUs (Intel Xeon).", "optB88-vdW single point on a slab in our DFT code, with a search for lower electronic states, 2 runs (104 to 112 atoms): 60 to 88 s each on 16 vCPUs (Intel Xeon).", "RPBE single point on a slab in our DFT code, with a search for lower electronic states, 2 runs (104 to 112 atoms): 39 to 60 s each on 16 vCPUs (Intel Xeon).", "rev-vdW-DF2 force constants of an adsorbate by finite differences in our DFT code, 2 runs (112 atoms): 786 to 822 s each on 16 vCPUs (Intel Xeon)."]}